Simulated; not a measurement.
{"formula": "C20H14N2", "space_group": "P-1", "property": "refractive index and optical absorption", "method": {"name": "r²SCAN+rVV10 by independent particles, moved to HSE06's gap, without excitons, local fields, phonons or spin–orbit coupling", "program": "dft", "known_error": "In our tests on three crystals of molecules or rare-gas atoms the refractive index was 6 to 9% too high, partly because their relaxed cells are denser than the measured ones."}, "notes": ["Local fields, which are strong in a molecule or a molecular ion, would lower the index most along its bonds, and can halve the birefringence.", "The onsets rest on HSE06's gap, which is too narrow in such crystals, and leave out excitons, which lower a real edge and so take back much of that error, or reverse it. In our two tests, that gap lay 0.3 and 0.4 eV above the measured edge of absorption.", "Coordinates of k are in the reciprocal axes of the conventional cell.", "The remaining notes are on the crystal's structure and ground state.", "In a crystal of molecules, the gap in r²SCAN+rVV10 was typically 35 to 45% narrower than by G₀W₀ in our tests."], "values": {"refractive_index_at_long_wavelengths": 1.89, "electronic_permittivity": 3.57, "refractive_index_at_589_nm": 1.97, "refractive_index_at_589_nm_by_polarisation": {"at 40° from c": 1.58, "at 39° from a": 1.88, "at 33° from b": 2.38}, "birefringence_at_long_wavelengths": 0.673, "birefringence_at_589_nm": 0.801, "abbe_number": 13, "onset_of_direct_absorption_at_1_per_μm_eV": 3.72, "onset_above_band_gap_eV": 0.01, "onset_of_direct_absorption_at_10_per_μm_eV": 3.83, "direct_absorption_at_589_nm_per_μm": 0, "efficiency_of_an_ideal_solar_cell_0.5_μm_thick_by_direct_absorption_percent": 0.4}, "structure": {"cell": {"a": 6.265, "b": 7.34, "c": 8.389, "alpha": 79.94, "beta": 73.38, "gamma": 73.48}, "sites": [["C", "2i", 0.0118, 0.0813, 0.0348], ["C", "2i", 0.1394, 0.6619, 0.7885], ["C", "2i", 0.1706, 0.8125, 0.8514], ["C", "2i", 0.2184, 0.1372, 0.9909], ["C", "2i", 0.2332, 0.289, 0.0613], ["C", "2i", 0.2569, 0.6643, 0.3], ["C", "2i", 0.287, 0.0664, 0.4622], ["C", "2i", 0.3354, 0.763, 0.3577], ["C", "2i", 0.3649, 0.183, 0.5335], ["C", "2i", 0.4203, 0.8817, 0.4279], ["H", "2i", 0.1209, 0.1172, 0.4336], ["H", "2i", 0.1806, 0.5767, 0.2526], ["H", "2i", 0.2816, 0.5789, 0.7009], ["H", "2i", 0.26, 0.3251, 0.5595], ["H", "2i", 0.3367, 0.8456, 0.8086], ["H", "2i", 0.3685, 0.0651, 0.9027], ["H", "2i", 0.3936, 0.333, 0.0264], ["N", "2i", 0.059, 0.3893, 0.1706]], "relaxed_in": "r²SCAN+rVV10", "starting_structure": "a measured one from the Crystallography Open Database"}, "ground_state": {"method": "r²SCAN+rVV10", "program": "dft", "energy_above_hull_meV_per_atom": 304, "magnetic_order": "none"}, "notes_on_the_results": {"notes": ["Every transition is moved up by 0.73 eV, which makes the least direct gap 3.72 eV, as in HSE06. That is also its band gap, to within 0.02 eV.", "The transition across r²SCAN+rVV10's least direct gap, at a point near k = (0.43, 0.06, 0.22), is weak: its Kane energy 2|p|²/m is 0.15 eV, as a mean over polarisations. The first transition at that point whose mean Kane energy is 1 eV or more lies 0.50 eV higher.", "Some polarisation reaches 1 per μm at 3.72 eV, and at 4.36 eV all of them do, a spread of 0.64 eV. The first polarisation lies at 34° from a and the last at 40° from a, 64° apart. In between, the strongest absorption falls back to 0.00 per μm, at 4.03 eV.", "Up to 11 eV, the mean ε₂, smoothed by 0.1 eV, has peaks of 8.1 at 4.3 eV, 4.9 at 4.7 eV, 2.5 at 6.6 eV and 3.0 at 8.0 eV.", "The remaining notes are on the crystal's structure and ground state.", "Its volume ends 7% smaller than in the measured structure from which it began. The calculation leaves out thermal and zero-point expansion."]}, "run_times": {"this_property": ["HSE06 single point with band energies (36 atoms, 32 k-points, bands at 8 k-points): 26 s on 16 vCPUs (AMD EPYC).", "r²SCAN+rVV10 single point with independent-particle optics (36 atoms, 48 k-points, 24-point k-mesh for the optics, 139 bands, k·p interpolation between the k-points): 31 s on 16 vCPUs (AMD EPYC).", "r²SCAN+rVV10 single point with independent-particle optics (36 atoms, 48 k-points, 1 k-point for the optics, 51 empty bands): 17 s on 16 vCPUs (AMD EPYC).", "Together these used 20 vCPU-minutes."]}}